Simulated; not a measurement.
{"formula": "Rb4NaCe3Te8", "space_group": "R-3m", "property": "band gap", "method": {"name": "HSE06, without phonons or spin–orbit coupling", "program": "dft", "known_error": "In our tests HSE06 left no gap in two magnets that are measured to have one of about 1 eV or more."}, "notes": ["The calculation keeps the crystal's symmetry, so it could miss a gap that needs orbitals or charges to order, or atoms to pair.", "The remaining notes are on the crystal's structure and ground state.", "r²SCAN leaves the 4f electron of trivalent Ce at the Fermi level, which can make an insulator a metal. A partly filled 4f shell has several states in r²SCAN, and a calculation can end in one that is up to 0.1 eV per atom above the lowest.", "r²SCAN+rVV10 can give a metal moments that are too large, or that the real one lacks, and can choose the wrong order."], "caution": "Some of these results are doubtful; see the notes after them.", "structure": {"cell": {"a": 9.237, "c": 25.046}, "sites": [["Rb", "3a", 0, 0, 0], ["Rb", "9e", 0.5, 0, 0], ["Na", "3b", 0, 0, 0.5], ["Ce", "9d", 0.5, 0, 0.5], ["Te", "6c", 0, 0, 0.2351], ["Te", "18h", 0.1606, 0.8394, 0.0995]], "relaxed_in": "r²SCAN+rVV10", "starting_structure": "a calculated one from the Alexandria database"}, "values": {"band_gap_eV": 0.0, "sizes_of_the_largest_moments_within_atomic_spheres_μB": {"Ce": 1.01, "Te": 0.21}}, "ground_state": {"method": "r²SCAN+rVV10", "program": "dft", "energy_above_hull_meV_per_atom": 54, "band_gap_eV": 0.0, "band_gap_with_spin_orbit_eV": 0.0, "magnetic_order": "antiferromagnetic"}, "notes_on_the_results": {"notes": ["The moments change markedly in HSE06: one on Ce is 0.84 μB, against 0.00 μB in r²SCAN+rVV10.", "HSE06's run for the gap ends with other moments than the ground state's: the net moment per formula unit goes from 0.00 to 1.00 μB and the moment on one Ce goes from 0.00 to 0.84 μB.", "The remaining notes are on the crystal's structure and ground state.", "In its magnetic order, a distortion shifts atoms by up to 0.03 Å, which is averaged out in the structure that is given.", "The ground state's Fermi level lies less than 0.1 eV below a gap of about 0.3 eV, with 2 holes between them for every 32 atoms."]}, "run_times": {"this_property": ["HSE06 single point with band energies (32 atoms, 4 k-points, bands at 8 k-points, spin-polarised): 2.2 h on 32 vCPUs (Intel Xeon).", "PBEsol+U single point, with its SCF unconverged, 2 runs (32 atoms, 4 k-points, spin-polarised): 15 min each on 4 vCPUs (Intel Xeon).", "PBEsol+U single point (32 atoms, 4 k-points, spin-polarised): 17 min on 16 vCPUs (Intel Xeon).", "PBEsol+U single point (32 atoms, 4 k-points, spin-polarised): 4.0 min on 4 vCPUs (Intel Xeon).", "PBEsol+U search for the lowest filling of the orbitals (32 atoms, 4 k-points, spin-polarised, light settings): 10 min on 4 vCPUs (Intel Xeon).", "HSE06 single point with band energies, with its SCF unconverged, 2 runs (32 atoms, 4 k-points, bands at 8 k-points, spin-polarised): 11 to 21 min each on 32 vCPUs (Intel Xeon).", "Together these used 95 vCPU-hours."]}}